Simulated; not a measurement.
{"material": "amorphous Hf₀.₉Sc₀.₁O₁.₉₅ on AlGaAs₂", "family": "amorphous insulators on silicon, germanium and other cubic channels", "design": {"channel": "AlGaAs2", "host": "Hf", "guest": "Sc", "share": 0.1, "nitrogen": 0}, "what": "one periodic stack of amorphous Hf₀.₉Sc₀.₁O₁.₉₅ and AlGaAs₂(001), with two interfaces", "formula": "Al24Ga24Hf39Sc4As40O96", "method": "A stack is periodic, with two abrupt interfaces on AlGaAs₂(001), and has no native oxide, interlayer, hydrogen or fixed charge. Both of the channel's faces end in Al and Ga. The insulator has just enough extra anions to take the electrons of the faces' cut bonds. The channel is an unstrained, ordered cell of eight atoms, and not a random alloy. The insulator was melted and quenched between the faces by the learned potential PET-MAD, with every mass set to 25 u, under restraints that keep the channel whole, its back bonds free of anions, the anions apart and the film unpolarised. Then r²SCAN relaxed it for up to about eight steps at one k-point, with the channel's inner planes held, and lined up the two sides by the potentials at their atoms. The insulator's edges are medians over 6 cells of the glass alone, which PET-MAD quenched and r²SCAN relaxed. They are from PBE0 with 1/ε∞ of exact exchange, in one snapshot of PET-MAD's zero-point and 300 K vibrations. The channel's edges are HSE06's at r²SCAN's lattice, with the valence edge raised as spin–orbit coupling raises r²SCAN's. The code is our DFT code, but for the channel's lattice and spin–orbit shift and the glass's ε∞, which are VASP's.", "check_against_measurements": {"summary": "This method failed its check, against internal photoemission from one group on 12 channels and photoemission from seven groups on silicon. Between channels, a change in the insulator's conduction edge over the channel's valence edge was 0.68 eV off (root mean square), where 0.5 was allowed and predicting no change gives 0.70. A change of insulator was 0.69 eV off for electrons, against 0.64, and 0.87 for holes, against 0.92. Without silica, both were about twice as far off as predicting no change. Against internal photoemission, the conduction edges of insulators other than silica lay 0.5 eV too low on silicon, on average, and 0.5 eV too high on germanium. Barriers for holes were 0.7 eV too high on average, and Al₂O₃'s and HfO₂'s on silicon 0.9 to 2.3 eV too high. Nine of the alloy channels weren't compared, SiGe among them. The channel's gap, which the barrier for electrons subtracts, is unchecked, as are the density, the permittivity and the bonds.", "properties": {}}, "caveats": ["The potential feels no long-range field, and it sets where the ions near the interface end up, and so the interface's dipole. Melting eight pairs again in r²SCAN moved their mean barriers by up to 0.7 eV, and the standard errors leave that out.", "A stack has a gap if r²SCAN gives it over 0.3 eV at its one k-point. The others are averaged in, and the mean is unsound if they are the majority.", "By our own rule, a cell is partly crystallised if its cations' strongest Bragg peak is over half a perfect crystal's. Glassy ones have 0.15 to 0.4 of it, and some lie between.", "The hybrid's gaps of these glasses can miss those of real films by about 2 eV either way. Silica's is 9.9 eV against a measured 8.9 (Afanas'ev and Stesmans, 2000)."], "this_stack": {"electron_barrier_ev": 1.414, "hole_barrier_ev": 2.91, "r2scan_gap_at_one_k_point_ev": 2.137}, "mean_of_all_stacks": {"electron_barrier_ev": 1.305, "hole_barrier_ev": 3.021, "percent_with_a_gap": 100.0}, "partly_crystallised": false, "strongest_bragg_peak_of_the_cations": 0.453, "mean_atom_of_the_channel_faces": {"bonds_to_insulator_anions": 2.0, "bonds_to_insulator_cations": 0.062, "bonds_along_the_face": 0.0, "share_with_under_four_bonds": 0.0}, "largest_force_left_ev_angstrom": 0.049, "quench_ps": 13.8, "structure_from_learned_potential": {"lattice_angstrom": [[11.347, 0.0, 0.0], [0.0, 11.347, 0.0], [0.0, 0.0, 30.204]], "sites_fractional": [["Al", 0.0037, 0.0291, 0.4823], ["Ga", 0.2186, 0.2134, 0.4666], ["Al", 0.9709, 0.4583, 0.475], ["Ga", 0.2874, 0.7788, 0.4733], ["Al", 0.5035, 0.9723, 0.4703], ["Ga", 0.769, 0.2607, 0.4665], ["Al", 0.5129, 0.5173, 0.4603], ["Ga", 0.7367, 0.7162, 0.4683], ["As", 0.1217, 0.3715, 0.4232], ["As", 0.3816, 0.118, 0.4261], ["As", 0.1208, 0.8787, 0.433], ["As", 0.3716, 0.6331, 0.4181], ["As", 0.6261, 0.3698, 0.4213], ["As", 0.885, 0.1254, 0.4222], ["As", 0.6355, 0.8666, 0.4214], ["As", 0.8841, 0.6123, 0.4257], ["Al", 0.0005, 0.2508, 0.3741], ["Ga", 0.2477, 0.996, 0.3795], ["Al", 0.0049, 0.7522, 0.3801], ["Ga", 0.2481, 0.5003, 0.3746], ["Al", 0.4965, 0.2462, 0.3765], ["Ga", 0.7543, 0.0016, 0.3764], ["Al", 0.503, 0.7522, 0.3738], ["Ga", 0.7512, 0.4988, 0.3758], ["As", 0.1246, 0.125, 0.3287], ["As", 0.3754, 0.375, 0.3287], ["As", 0.1246, 0.625, 0.3287], ["As", 0.3754, 0.875, 0.3287], ["As", 0.6246, 0.125, 0.3287], ["As", 0.8754, 0.375, 0.3287], ["As", 0.6246, 0.625, 0.3287], ["As", 0.8754, 0.875, 0.3287], ["Al", 0.0, 0.0, 0.2818], ["Ga", 0.25, 0.25, 0.2818], ["Al", 0.0, 0.5, 0.2818], ["Ga", 0.25, 0.75, 0.2818], ["Al", 0.5, 0.0, 0.2818], ["Ga", 0.75, 0.25, 0.2818], ["Al", 0.5, 0.5, 0.2818], ["Ga", 0.75, 0.75, 0.2818], ["As", 0.1246, 0.375, 0.2348], ["As", 0.3754, 0.125, 0.2348], ["As", 0.1246, 0.875, 0.2348], ["As", 0.3754, 0.625, 0.2348], ["As", 0.6246, 0.375, 0.2348], ["As", 0.8754, 0.125, 0.2348], ["As", 0.6246, 0.875, 0.2348], ["As", 0.8754, 0.625, 0.2348], ["Al", 0.0, 0.25, 0.1878], ["Ga", 0.25, 0.0, 0.1878], ["Al", 0.0, 0.75, 0.1878], ["Ga", 0.25, 0.5, 0.1878], ["Al", 0.5, 0.25, 0.1878], ["Ga", 0.75, 0.0, 0.1878], ["Al", 0.5, 0.75, 0.1878], ["Ga", 0.75, 0.5, 0.1878], ["As", 0.1246, 0.125, 0.1409], ["As", 0.3754, 0.375, 0.1409], ["As", 0.1246, 0.625, 0.1409], ["As", 0.3754, 0.875, 0.1409], ["As", 0.6246, 0.125, 0.1409], ["As", 0.8754, 0.375, 0.1409], ["As", 0.6246, 0.625, 0.1409], ["As", 0.8754, 0.875, 0.1409], ["Al", 0.0007, 0.0043, 0.0925], ["Ga", 0.2453, 0.2512, 0.0932], ["Al", 0.0057, 0.4958, 0.0941], ["Ga", 0.2532, 0.7473, 0.0935], ["Al", 0.5037, 0.9984, 0.0914], ["Ga", 0.7511, 0.2451, 0.0933], ["Al", 0.5004, 0.5004, 0.0942], ["Ga", 0.7486, 0.7535, 0.0934], ["As", 0.1148, 0.3687, 0.0421], ["As", 0.3781, 0.1328, 0.0489], ["As", 0.1341, 0.8782, 0.0481], ["As", 0.3787, 0.6227, 0.0433], ["As", 0.6263, 0.3747, 0.0491], ["As", 0.8804, 0.1321, 0.0424], ["As", 0.6308, 0.8742, 0.0405], ["As", 0.8835, 0.6276, 0.0515], ["Al", 0.9579, 0.2862, 0.9879], ["Ga", 0.2668, 0.9995, 0.0027], ["Al", 0.9966, 0.763, 0.0057], ["Ga", 0.2672, 0.4727, 0.0012], ["Al", 0.4876, 0.2689, 0.0012], ["Ga", 0.7848, 0.9837, 0.9951], ["Al", 0.5369, 0.7111, 0.9974], ["Ga", 0.7603, 0.4992, 0.0078], ["O", 0.57, 0.2078, 0.9599], ["Hf", 0.0642, 0.1454, 0.7326], ["O", 0.3472, 0.685, 0.7708], ["O", 0.1191, 0.1193, 0.5015], ["O", 0.0521, 0.5002, 0.6549], ["O", 0.4941, 0.7612, 0.5622], ["Hf", 0.1093, 0.4432, 0.7233], ["Hf", 0.2314, 0.9455, 0.6462], ["O", 0.133, 0.2768, 0.6843], ["O", 0.7711, 0.0492, 0.9386], ["O", 0.3675, 0.0539, 0.7828], ["O", 0.6445, 0.4422, 0.5516], ["O", 0.1474, 0.0888, 0.6128], ["O", 0.8624, 0.3693, 0.4984], ["Hf", 0.8381, 0.42, 0.8978], ["O", 0.6758, 0.0777, 0.7738], ["Hf", 0.6015, 0.616, 0.5532], ["Sc", 0.5373, 0.6706, 0.788], ["O", 0.8955, 0.9232, 0.8808], ["O", 0.7714, 0.4026, 0.8326], ["O", 0.6514, 0.6094, 0.9815], ["Hf", 0.6457, 0.6346, 0.9124], ["Hf", 0.8486, 0.7211, 0.5898], ["O", 0.693, 0.7063, 0.7447], ["O", 0.9996, 0.2121, 0.9403], ["O", 0.3806, 0.3632, 0.9776], ["O", 0.8771, 0.4624, 0.5953], ["O", 0.0681, 0.0428, 0.8631], ["O", 0.8828, 0.9863, 0.5142], ["O", 0.5947, 0.9903, 0.5166], ["O", 0.4905, 0.1517, 0.6888], ["O", 0.0391, 0.6903, 0.9564], ["O", 0.8884, 0.3093, 0.6666], ["O", 0.7872, 0.2545, 0.9063], ["Hf", 0.252, 0.9451, 0.7576], ["O", 0.003, 0.7255, 0.7875], ["Hf", 0.5618, 0.0011, 0.6627], ["O", 0.3639, 0.0865, 0.548], ["O", 0.1196, 0.4924, 0.7901], ["O", 0.0793, 0.003, 0.7709], ["Hf", 0.7699, 0.3271, 0.5677], ["O", 0.6559, 0.2837, 0.6128], ["Hf", 0.4512, 0.9415, 0.5655], ["O", 0.9637, 0.0859, 0.6789], ["Sc", 0.8784, 0.6843, 0.7462], ["O", 0.7705, 0.0899, 0.8519], ["O", 0.2544, 0.3082, 0.5167], ["O", 0.143, 0.6387, 0.7214], ["Hf", 0.0103, 0.8871, 0.8245], ["O", 0.3683, 0.1735, 0.9094], ["O", 0.8303, 0.6055, 0.9104], ["O", 0.2398, 0.5099, 0.5759], ["O", 0.3463, 0.2734, 0.6141], ["O", 0.6598, 0.4555, 0.9074], ["Hf", 0.5613, 0.4192, 0.7258], ["O", 0.8825, 0.6763, 0.6628], ["O", 0.3924, 0.8887, 0.495], ["Hf", 0.7159, 0.9177, 0.8525], ["Hf", 0.8993, 0.7723, 0.9175], ["Hf", 0.6973, 0.8977, 0.7495], ["O", 0.6058, 0.6228, 0.484], ["O", 0.2353, 0.6631, 0.6421], ["Hf", 0.1802, 0.6646, 0.7972], ["O", 0.0302, 0.7467, 0.8733], ["O", 0.0562, 0.8675, 0.6545], ["Hf", 0.8731, 0.9336, 0.6649], ["Hf", 0.08, 0.347, 0.8307], ["O", 0.1919, 0.2748, 0.8714], ["Hf", 0.6163, 0.6784, 0.6743], ["Hf", 0.5833, 0.425, 0.8465], ["Sc", 0.7887, 0.2028, 0.705], ["O", 0.2777, 0.8393, 0.7027], ["O", 0.5012, 0.5984, 0.7192], ["O", 0.7706, 0.7104, 0.5309], ["Hf", 0.2589, 0.4916, 0.5117], ["O", 0.2796, 0.4598, 0.7035], ["Hf", 0.4466, 0.894, 0.9187], ["O", 0.6013, 0.2434, 0.8427], ["Hf", 0.0063, 0.2038, 0.6285], ["Hf", 0.1129, 0.5951, 0.9044], ["Hf", 0.7719, 0.2287, 0.8082], ["Hf", 0.3232, 0.3408, 0.912], ["Hf", 0.3423, 0.6796, 0.588], ["O", 0.8674, 0.1612, 0.5896], ["O", 0.3086, 0.9276, 0.8844], ["O", 0.285, 0.8531, 0.5896], ["O", 0.4271, 0.4664, 0.5028], ["Sc", 0.5081, 0.3732, 0.6013], ["O", 0.9293, 0.5121, 0.7272], ["O", 0.8915, 0.8563, 0.978], ["O", 0.9399, 0.2452, 0.8425], ["O", 0.2265, 0.6152, 0.8576], ["O", 0.8655, 0.408, 0.9705], ["O", 0.2786, 0.6729, 0.5206], ["O", 0.6065, 0.8419, 0.8064], ["O", 0.423, 0.4175, 0.8714], ["Hf", 0.2231, 0.0761, 0.8959], ["O", 0.4033, 0.9882, 0.6333], ["O", 0.2161, 0.0613, 0.7043], ["O", 0.0192, 0.6679, 0.5919], ["O", 0.4773, 0.3942, 0.6664], ["O", 0.1788, 0.0463, 0.9555], ["O", 0.0665, 0.504, 0.5168], ["O", 0.8321, 0.8887, 0.8014], ["O", 0.7222, 0.1968, 0.5218], ["O", 0.0124, 0.4662, 0.8782], ["O", 0.4305, 0.2964, 0.7446], ["O", 0.6721, 0.8462, 0.6751], ["Hf", 0.8597, 0.4852, 0.666], ["O", 0.5713, 0.9919, 0.8885], ["O", 0.8372, 0.8914, 0.6001], ["Hf", 0.3336, 0.6559, 0.7019], ["O", 0.4688, 0.5467, 0.5898], ["O", 0.5756, 0.6204, 0.8521], ["Hf", 0.7496, 0.0375, 0.5517], ["O", 0.7372, 0.0507, 0.6804], ["O", 0.1887, 0.8427, 0.8074], ["O", 0.5023, 0.7311, 0.939], ["O", 0.113, 0.287, 0.7677], ["O", 0.2174, 0.4865, 0.9408], ["O", 0.6114, 0.9949, 0.5975], ["Hf", 0.9166, 0.1139, 0.8961], ["Hf", 0.5077, 0.127, 0.7556], ["Hf", 0.0621, 0.4878, 0.5852], ["O", 0.398, 0.9285, 0.9771], ["O", 0.6923, 0.505, 0.6852], ["O", 0.0877, 0.3101, 0.586], ["O", 0.5312, 0.9541, 0.7279], ["O", 0.893, 0.188, 0.7563], ["O", 0.5595, 0.489, 0.786], ["Hf", 0.071, 0.691, 0.6609], ["O", 0.7196, 0.7953, 0.9006], ["O", 0.6929, 0.6524, 0.6112], ["Hf", 0.6393, 0.1556, 0.9062], ["Hf", 0.3403, 0.2912, 0.6836], ["Hf", 0.2438, 0.1935, 0.5683], ["O", 0.8684, 0.8552, 0.7216], ["O", 0.452, 0.7163, 0.6529], ["O", 0.6793, 0.2938, 0.7457]]}, "structure_after_r2scan": {"lattice_angstrom": [[11.347, 0.0, 0.0], [0.0, 11.347, 0.0], [0.0, 0.0, 30.204]], "sites_fractional": [["Al", 0.0025, 0.0295, 0.4829], ["Ga", 0.2166, 0.2149, 0.4667], ["Al", 0.967, 0.4585, 0.4746], ["Ga", 0.285, 0.7799, 0.4735], ["Al", 0.5007, 0.9731, 0.4704], ["Ga", 0.7656, 0.2612, 0.4672], ["Al", 0.5094, 0.5174, 0.4606], ["Ga", 0.7326, 0.7171, 0.4685], ["As", 0.1193, 0.3712, 0.4233], ["As", 0.3795, 0.1195, 0.4267], ["As", 0.1196, 0.8792, 0.4334], ["As", 0.3686, 0.6337, 0.4185], ["As", 0.624, 0.3699, 0.4219], ["As", 0.8822, 0.1255, 0.4233], ["As", 0.6338, 0.8674, 0.4217], ["As", 0.8806, 0.6135, 0.426], ["Al", 0.9983, 0.2489, 0.3742], ["Ga", 0.2472, 0.9961, 0.3794], ["Al", 0.0038, 0.7517, 0.38], ["Ga", 0.2472, 0.4996, 0.3747], ["Al", 0.4959, 0.2461, 0.3763], ["Ga", 0.7536, 0.0013, 0.3762], ["Al", 0.5024, 0.7517, 0.3739], ["Ga", 0.7501, 0.4983, 0.3759], ["As", 0.1246, 0.125, 0.3287], ["As", 0.3754, 0.375, 0.3287], ["As", 0.1246, 0.625, 0.3287], ["As", 0.3754, 0.875, 0.3287], ["As", 0.6246, 0.125, 0.3287], ["As", 0.8754, 0.375, 0.3287], ["As", 0.6246, 0.625, 0.3287], ["As", 0.8754, 0.875, 0.3287], ["Al", 0.0, 0.0, 0.2818], ["Ga", 0.25, 0.25, 0.2818], ["Al", 0.0, 0.5, 0.2818], ["Ga", 0.25, 0.75, 0.2818], ["Al", 0.5, 0.0, 0.2818], ["Ga", 0.75, 0.25, 0.2818], ["Al", 0.5, 0.5, 0.2818], ["Ga", 0.75, 0.75, 0.2818], ["As", 0.1246, 0.375, 0.2348], ["As", 0.3754, 0.125, 0.2348], ["As", 0.1246, 0.875, 0.2348], ["As", 0.3754, 0.625, 0.2348], ["As", 0.6246, 0.375, 0.2348], ["As", 0.8754, 0.125, 0.2348], ["As", 0.6246, 0.875, 0.2348], ["As", 0.8754, 0.625, 0.2348], ["Al", 0.0, 0.25, 0.1878], ["Ga", 0.25, 0.0, 0.1878], ["Al", 0.0, 0.75, 0.1878], ["Ga", 0.25, 0.5, 0.1878], ["Al", 0.5, 0.25, 0.1878], ["Ga", 0.75, 0.0, 0.1878], ["Al", 0.5, 0.75, 0.1878], ["Ga", 0.75, 0.5, 0.1878], ["As", 0.1246, 0.125, 0.1409], ["As", 0.3754, 0.375, 0.1409], ["As", 0.1246, 0.625, 0.1409], ["As", 0.3754, 0.875, 0.1409], ["As", 0.6246, 0.125, 0.1409], ["As", 0.8754, 0.375, 0.1409], ["As", 0.6246, 0.625, 0.1409], ["As", 0.8754, 0.875, 0.1409], ["Al", 0.9995, 0.0054, 0.0924], ["Ga", 0.2432, 0.2531, 0.0934], ["Al", 0.003, 0.4979, 0.094], ["Ga", 0.2513, 0.7488, 0.094], ["Al", 0.5004, 0.0007, 0.0912], ["Ga", 0.7494, 0.247, 0.0932], ["Al", 0.499, 0.5014, 0.0938], ["Ga", 0.7464, 0.7554, 0.0935], ["As", 0.1108, 0.369, 0.0421], ["As", 0.3734, 0.1349, 0.0483], ["As", 0.1305, 0.8771, 0.0484], ["As", 0.3752, 0.6251, 0.0435], ["As", 0.6231, 0.3748, 0.0484], ["As", 0.8791, 0.135, 0.0424], ["As", 0.6269, 0.8764, 0.0405], ["As", 0.8799, 0.6297, 0.0513], ["Al", 0.9541, 0.2887, 0.9873], ["Ga", 0.2592, 0.0012, 0.0027], ["Al", 0.9909, 0.7657, 0.0053], ["Ga", 0.2606, 0.4776, 0.0018], ["Al", 0.4797, 0.2729, 0.0004], ["Ga", 0.7807, 0.9873, 0.9956], ["Al", 0.5328, 0.7134, 0.998], ["Ga", 0.756, 0.5023, 0.0074], ["O", 0.5623, 0.2109, 0.9595], ["Hf", 0.0528, 0.1466, 0.7319], ["O", 0.339, 0.6855, 0.7704], ["O", 0.1178, 0.1209, 0.5027], ["O", 0.0453, 0.5024, 0.6543], ["O", 0.4896, 0.7611, 0.5627], ["Hf", 0.0999, 0.4437, 0.7225], ["Hf", 0.2238, 0.9449, 0.6455], ["O", 0.1274, 0.277, 0.6835], ["O", 0.7681, 0.0539, 0.9396], ["O", 0.3558, 0.0579, 0.7818], ["O", 0.6374, 0.4403, 0.5519], ["O", 0.1421, 0.0892, 0.6121], ["O", 0.8594, 0.3698, 0.4991], ["Hf", 0.83, 0.4248, 0.8977], ["O", 0.6592, 0.0725, 0.7797], ["Hf", 0.5948, 0.6152, 0.5529], ["Sc", 0.5296, 0.6707, 0.7877], ["O", 0.8859, 0.9274, 0.8799], ["O", 0.7622, 0.4032, 0.833], ["O", 0.6468, 0.6132, 0.9818], ["Hf", 0.6383, 0.6392, 0.9122], ["Hf", 0.8418, 0.7208, 0.5896], ["O", 0.6848, 0.7074, 0.7442], ["O", 0.9984, 0.2149, 0.9399], ["O", 0.3728, 0.3695, 0.9784], ["O", 0.8711, 0.4651, 0.5943], ["O", 0.0605, 0.0451, 0.863], ["O", 0.8821, 0.9876, 0.5155], ["O", 0.591, 0.9888, 0.5172], ["O", 0.4829, 0.1529, 0.6881], ["O", 0.0319, 0.6961, 0.9556], ["O", 0.887, 0.3126, 0.6664], ["O", 0.7845, 0.2593, 0.908], ["Hf", 0.2421, 0.9473, 0.7567], ["O", 0.9925, 0.7275, 0.7873], ["Hf", 0.5532, 0.0015, 0.6626], ["O", 0.36, 0.087, 0.5485], ["O", 0.1117, 0.4946, 0.7891], ["O", 0.0698, 0.0067, 0.7709], ["Hf", 0.7644, 0.3287, 0.5675], ["O", 0.6557, 0.2911, 0.616], ["Hf", 0.4474, 0.9417, 0.5653], ["O", 0.9539, 0.0878, 0.6782], ["Sc", 0.8695, 0.6843, 0.745], ["O", 0.7643, 0.096, 0.8531], ["O", 0.2532, 0.3106, 0.5167], ["O", 0.1338, 0.6413, 0.7211], ["Hf", 0.0006, 0.8899, 0.8236], ["O", 0.3468, 0.1786, 0.9165], ["O", 0.8224, 0.6101, 0.9112], ["O", 0.2342, 0.5118, 0.5753], ["O", 0.3408, 0.2736, 0.6135], ["O", 0.6528, 0.4598, 0.9079], ["Hf", 0.5525, 0.4189, 0.7261], ["O", 0.8757, 0.6772, 0.6628], ["O", 0.3899, 0.8896, 0.4955], ["Hf", 0.7058, 0.9245, 0.8507], ["Hf", 0.8898, 0.7786, 0.917], ["Hf", 0.6891, 0.9001, 0.7487], ["O", 0.6026, 0.6229, 0.484], ["O", 0.2284, 0.665, 0.6417], ["Hf", 0.1713, 0.6668, 0.7962], ["O", 0.0196, 0.7503, 0.8727], ["O", 0.0481, 0.8689, 0.6546], ["Hf", 0.8669, 0.9339, 0.6649], ["Hf", 0.0701, 0.3506, 0.8297], ["O", 0.1833, 0.2811, 0.8697], ["Hf", 0.6085, 0.6764, 0.674], ["Hf", 0.5742, 0.428, 0.8475], ["Sc", 0.7789, 0.2074, 0.7019], ["O", 0.2689, 0.8402, 0.7024], ["O", 0.4934, 0.5978, 0.7196], ["O", 0.7644, 0.7107, 0.5313], ["Hf", 0.2547, 0.4936, 0.5108], ["O", 0.2708, 0.4625, 0.7033], ["Hf", 0.4412, 0.8982, 0.919], ["O", 0.5941, 0.2472, 0.8447], ["Hf", 0.0022, 0.204, 0.6278], ["Hf", 0.1019, 0.5997, 0.9035], ["Hf", 0.7626, 0.2293, 0.8076], ["Hf", 0.3077, 0.3465, 0.9131], ["Hf", 0.336, 0.6801, 0.5877], ["O", 0.8595, 0.1617, 0.591], ["O", 0.3027, 0.9321, 0.8853], ["O", 0.2789, 0.8535, 0.5892], ["O", 0.4244, 0.4723, 0.5043], ["Sc", 0.503, 0.3741, 0.6016], ["O", 0.9215, 0.5122, 0.7264], ["O", 0.884, 0.8586, 0.9787], ["O", 0.9317, 0.2471, 0.8413], ["O", 0.2159, 0.6176, 0.857], ["O", 0.8623, 0.4111, 0.9708], ["O", 0.2725, 0.675, 0.5209], ["O", 0.5991, 0.8399, 0.8061], ["O", 0.4164, 0.4143, 0.8736], ["Hf", 0.212, 0.0765, 0.8978], ["O", 0.3968, 0.9849, 0.6338], ["O", 0.2047, 0.0609, 0.7035], ["O", 0.0126, 0.6691, 0.5919], ["O", 0.4691, 0.3962, 0.6664], ["O", 0.1629, 0.0353, 0.9562], ["O", 0.0623, 0.5051, 0.5164], ["O", 0.8244, 0.8959, 0.8003], ["O", 0.7169, 0.197, 0.5226], ["O", 0.0028, 0.4698, 0.8773], ["O", 0.4196, 0.2974, 0.744], ["O", 0.66, 0.8447, 0.6749], ["Hf", 0.8522, 0.487, 0.6647], ["O", 0.5658, 0.9976, 0.8896], ["O", 0.8292, 0.8911, 0.6007], ["Hf", 0.3257, 0.6549, 0.7017], ["O", 0.4639, 0.5473, 0.591], ["O", 0.5647, 0.6216, 0.8526], ["Hf", 0.7463, 0.0372, 0.5519], ["O", 0.7293, 0.0461, 0.6859], ["O", 0.1791, 0.8447, 0.8066], ["O", 0.4965, 0.7354, 0.9402], ["O", 0.0976, 0.2896, 0.7665], ["O", 0.2051, 0.4918, 0.9416], ["O", 0.6069, 0.9998, 0.5983], ["Hf", 0.9115, 0.1181, 0.8958], ["Hf", 0.4986, 0.1276, 0.7555], ["Hf", 0.057, 0.489, 0.5843], ["O", 0.3918, 0.9333, 0.9769], ["O", 0.6862, 0.5021, 0.6866], ["O", 0.0815, 0.3113, 0.5853], ["O", 0.5225, 0.9565, 0.7282], ["O", 0.879, 0.1881, 0.7547], ["O", 0.5528, 0.4881, 0.7863], ["Hf", 0.0646, 0.6917, 0.6603], ["O", 0.7112, 0.7989, 0.8983], ["O", 0.6873, 0.6495, 0.6114], ["Hf", 0.6363, 0.1607, 0.9067], ["Hf", 0.3324, 0.2931, 0.6826], ["Hf", 0.2385, 0.1934, 0.5672], ["O", 0.8601, 0.8542, 0.7209], ["O", 0.4443, 0.7153, 0.6533], ["O", 0.6654, 0.286, 0.7455]]}, "definitions": "The barrier for holes is the channel's valence edge less the insulator's, and that for electrons is the insulator's conduction edge less the channel's. By our own rule, the glass's valence edge passes over one filled level for every 20 anions, which in oxides usually puts it 0.2 to 0.7 eV under the highest, and with nitrogen can put it further. Its conduction edge passes over up to as many empty levels that are spread over fewer than ten atoms.", "run_times": ["r²SCAN and HSE06 on the channel's crystal in our DFT code (8 atoms): 41 s on 16 vCPUs (AMD EPYC).", "melt, quench and vibrations of the glass with PET-MAD, 6 runs (106 atoms): 2,211 to 2,326 s each on 4 vCPUs (AMD EPYC).", "r²SCAN relaxation of the glass in our DFT code, 6 runs (106 atoms): 157 to 809 s each on 16 vCPUs (AMD EPYC, Intel Xeon).", "levels of the glass in our DFT code, once with HSE06 and twice with dielectric-dependent PBE0, 6 runs (106 atoms): 526 to 819 s each on 16 vCPUs (AMD EPYC, Intel Xeon).", "melt and quench of the insulator on the channel with PET-MAD, 10 runs (227 atoms): 1,003 to 1,336 s each on 16 vCPUs (AMD EPYC).", "r²SCAN relaxation of the stack in our DFT code, 10 runs (227 atoms): 254 to 584 s each on 16 vCPUs (Intel Xeon)."]}